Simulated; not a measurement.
{"formula": "HfWCr", "space_group": "Imma", "property": "relaxed structure and formation energy", "method": {"name": "r²SCAN", "program": "dft", "known_error": "On magnetic metals in our tests, it missed measured formation enthalpies by 0.08 eV per atom and volumes by 2% on average. Its competing phases and elements may have used any of our builds. Put on one zero, their energies agreed within 0.13 meV per atom in nine of ten, but about one magnetic run in fifty ended in another state."}, "notes": ["A learned potential took the relaxation's first steps, and DFT finished it. No distortion of lower symmetry was looked for, except any that an order of spins or orbitals brings, so the crystal may be unstable against one.", "The values with spin–orbit coupling rest on a further run, with no atom moved and the spins started along c. All the others leave it out.", "The hull is built from a list of measured and predicted phases of these elements, in the same method. Most of those were relaxed by a learned potential and then loosely by DFT, which in a few left the potential's cell as it was.", "In our tests the cohesive energies of 22 transition metals missed by 0.4 eV per atom on average, and a compound carries its elements' errors in proportion.", "The states at the Fermi level are averaged over about 0.1 eV.", "Our list of phases has no other structure of this formula, so none was compared.", "r²SCAN puts the magnetic metals Cr, Fe and Co too low in energy beside many of their compounds, so one that has been made can seem unstable, most of all where that element is among its competing phases. In our tests, the formation energies of CoSb, Co₂P, Zr₂Co, HfCo₂, FeGe, FeSi and Cr₃Si lay about 0.1 to 0.2 eV per atom above measured ones, but those of Pt's alloys with Cr or Fe (CrPt₃, FePt, FePt₃ and Fe₃Pt) lay about as far below.", "r²SCAN can give a metal moments that are too large, or that the real one lacks, and can choose the wrong order."], "structure": {"cell": {"a": 5.148, "b": 5.28, "c": 7.318}, "sites": [["Hf", "4e", 0, 0.25, 0.6237], ["W", "4a", 0, 0, 0], ["Cr", "4c", 0.25, 0.25, 0.25]], "relaxed_in": "r²SCAN", "before_relaxation": {"source": "a calculated one from the Alexandria database", "space_group": "Imma", "cell": {"a": 5.155, "b": 5.313, "c": 7.306}, "sites": [["Hf", "4e", 0, 0.25, 0.623], ["W", "4a", 0, 0, 0], ["Cr", "4c", 0.25, 0.25, 0.25]]}}, "values": {"formation_energy_eV_per_atom": -0.02, "energy_above_hull_meV_per_atom": 63, "cohesive_energy_eV_per_atom": 5.96, "band_gap_eV": 0.0, "states_at_fermi_level_per_eV_per_atom": 0.4, "unenhanced_sommerfeld_coefficient_mJ_per_K2_per_mol_of_atoms": 0.94, "density_g_per_cm3": 13.84, "volume_Å3_per_atom": 16.57, "magnetic_order": "antiferromagnetic", "kind_of_order_is_decided_in_this_method": true, "net_moment_μB_per_formula_unit": 0.0, "formation_energy_with_spin_orbit_eV_per_atom": -0.017, "band_gap_with_spin_orbit_eV": 0.0, "states_at_fermi_level_with_spin_orbit_per_eV_per_atom": 0.41, "dimensions_of_bonding": 3, "is_polar": false, "nearest_neighbours_Å": {"Cr–Cr": 2.57, "W–Cr": 2.6, "Hf–Cr": 3.02}, "neighbours": {"Hf": "6 Cr (2 at 3.02 and 4 at 3.08 Å), 6 W (4 at 3.03 and 2 at 3.05 Å) and 4 Hf (2 at 3.17 and 2 at 3.20 Å)", "W": "4 Cr at 2.60 Å, 2 W at 2.64 Å and 6 Hf (4 at 3.03 and 2 at 3.05 Å) [icosahedron]", "Cr": "2 Cr at 2.57 Å, 4 W at 2.60 Å and 6 Hf (2 at 3.02 and 4 at 3.08 Å) [icosahedron]"}, "lowest_mixture_of_other_formulas": [{"formula": "HfW2", "space_group": "Fd-3m", "share_of_atoms": 0.5, "formation_energy_eV_per_atom": -0.166, "structure_is_from": "the Materials Project"}, {"formula": "Cr", "share_of_atoms": 0.333}, {"formula": "Hf", "share_of_atoms": 0.167}], "energy_above_that_mixture_meV_per_atom": 63}, "notes_on_the_results": {"notes": ["The formation energy is relative to hcp Hf, bcc W and antiferromagnetic bcc Cr."]}, "run_times": {"relaxation_and_ground_state": ["The learned potential PET-OMat, first guess at the structure, which DFT may not use (6 atoms): 8 s on 4 vCPUs (AMD EPYC).", "r²SCAN single point, 9 runs (6 atoms): from 10 s (8×8×8 k-mesh, light settings) to 33 s (8×8×8 k-mesh, spin-polarised, light settings) on 4 vCPUs (AMD EPYC), summing to 3.0 min.", "r²SCAN single point, 13 runs (spin-polarised): from 12 s to 68 s (both of those: 12 atoms, 256 k-points, light settings) on 16 vCPUs (AMD EPYC), summing to 6.3 min.", "r²SCAN relaxation, 2 runs (6 atoms, 7×7×7 k-mesh, 5 steps): 15 to 16 s each on 4 vCPUs (AMD EPYC).", "r²SCAN relaxation, 7 runs (spin-polarised): from 17 s (6 atoms, 7×7×7 k-mesh, 7 steps) to 52 s (12 atoms, 200 k-points, 9 steps) on 16 vCPUs (AMD EPYC), summing to 4.0 min.", "r²SCAN single point with band energies (6 atoms, 10×10×10 k-mesh, bands at 578 k-points, spin-polarised): 30 s on 16 vCPUs (AMD EPYC).", "r²SCAN single point with density of states (6 atoms, 192 k-points, 1,536-point k-mesh for the density of states, spin-polarised): 16 s on 16 vCPUs (AMD EPYC).", "r²SCAN+SOC single point with density of states (6 atoms, 192 k-points, 1,536-point k-mesh for the density of states): 31 s on 16 vCPUs (AMD EPYC).", "Together these used 3.3 vCPU-hours."]}}